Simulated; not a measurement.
{"formula": "CsYHgSe3", "space_group": "Cmcm", "property": "relaxed structure and ground state", "method": {"name": "LDA", "program": "dft", "in_general": "The crystal is relaxed with density functional theory in a plane-wave PAW code, using LDA, the local density approximation, with spin. DFT starts from a learned potential's guess (PET-MAD or PET-OMat) where that lies near the starting structure, and from the starting structure too where the guess goes far. A few collinear magnetic orders are tried wherever a moment survives, and the relaxation keeps the starting symmetry unless such an order lowers it. All this is at 0 K, for perfectly ordered crystals, without zero-point energy, spin–orbit coupling, a Hubbard U or long-range dispersion forces.", "caveats": ["Its PAW files were made for PBE, and in tests two programs' LDA formation energies typically differed by 0.01 eV per atom, and by 0.02 in oxides."]}, "structure": {"cell": {"a": 4.158, "b": 15.481, "c": 10.794}, "sites": [["Cs", "4c", 0, 0.2542, 0.25], ["Y", "4a", 0, 0, 0], ["Hg", "4c", 0, 0.5451, 0.25], ["Se", "4c", 0, 0.9359, 0.25], ["Se", "8f", 0, 0.3763, 0.5405]], "relaxed_in": "LDA", "starting_structure": "a measured one from the Crystallography Open Database", "before_relaxation": {"space_group": "Cmcm", "cell": {"a": 4.223, "b": 15.839, "c": 10.997}, "sites": [["Cs", "4c", 0, 0.2563, 0.25], ["Y", "4a", 0, 0, 0], ["Hg", "4c", 0, 0.5472, 0.25], ["Se", "4c", 0, 0.9399, 0.25], ["Se", "8f", 0, 0.3784, 0.5416]]}}, "values": {"volume_Å3_per_atom": 28.95, "density_g_per_cm3": 6.3, "formation_energy_eV_per_atom": -1.284, "band_gap_eV": 1.34, "least_direct_gap_eV": 1.34, "magnetic_order": "none"}, "measured": ["Measured at 153 K: a = 4.223 Å, b = 15.839 Å and c = 10.997 Å (Mitchell et al., Inorganic Chemistry, 2003; COD 4313795). The relaxed volume is 5.5% smaller. In the measured cell, the relaxed fractional coordinates put every atom within 0.07 Å of its measured place."], "notes_on_the_results": {"notes": ["Relaxed CsYHgSe₃: space group Cmcm, 12 atoms in the primitive cell, 28.95 Å³ per atom, 6.30 g/cm³", "Neighbours: Cs has 8 Se (2 at 3.50, 2 at 3.66 and 4 at 3.68 Å). Y has 6 Se (4 at 2.86 and 2 at 2.88 Å) [YSe₆ octahedron, angles 85 to 95°]. Hg has 4 Se (2 at 2.57 and 2 at 2.68 Å) [HgSe₄ tetrahedron, angles 102 to 123°]. Se1 has 2 Hg at 2.68 Å, 2 Y at 2.88 Å and 2 Cs at 3.50 Å. Se2 has 1 Hg at 2.57 Å, 2 Y at 2.86 Å and 3 Cs (1 at 3.66 and 2 at 3.68 Å). The shortest Y–Hg distance is 3.48 Å and Cs–Hg 3.85 Å.", "Formation energy: −1.284 eV per atom, from bcc Cs (space group Im-3m), hcp Y (space group P6_3/mmc), solid Hg (space group R-3m) and trigonal Se (space group P3_121).", "Magnetism: no moments survive from a start with parallel spins.", "Band gap (LDA): 1.34 eV, direct, at Γ."]}, "run_times": {"this_calculation": ["LDA single point, 2 runs (12 atoms): 10 s (120 k-points) and 11 s (48 k-points, spin-polarised) on 4 vCPUs (AMD EPYC).", "LDA relaxation (12 atoms, 48 k-points, 6 steps): 15 s on 4 vCPUs (AMD EPYC).", "LDA single point with band energies, 2 runs (12 atoms, 48 k-points): 7 s (bands at 4 k-points) and 15 s (bands at 52 k-points) on 4 vCPUs (AMD EPYC).", "Together these used 3.9 vCPU-minutes."]}}